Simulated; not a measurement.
{"formula": "LiAgPbBr4", "space_group": "Imma", "property": "Bader charges", "method": {"name": "r²SCAN+rVV10, with Bader's analysis of the density", "program": "our DFT code", "known_error": "In our tests on over 100 crystals, our DFT code's and VASP's mean charges of an element differed by 0.01 e in the median, and by about 0.3 e at most, in perchlorates, where our DFT code's match a calculation with all the electrons."}, "notes": ["A Bader charge is not an oxidation state: in a salt it's usually smaller, and in an alloy it also counts how the atoms share the space.", "Our own script averages the atoms' charges, and gives any maximum of the density on a bond between two like atoms of a non-metal or metalloid to those atoms.", "The values leave out spin–orbit coupling.", "The remaining notes are on the crystal's structure and ground state.", "r²SCAN+rVV10 puts Cu's and Ag's filled d levels too high, so such a compound's gap is typically 1 to 2 eV too narrow, and can close.", "With spin–orbit coupling a gap in r²SCAN+rVV10 is usually too narrow, so it needn't be nearer the real one than the gap without."], "values": {"mean_charges_e": {"Li": 0.92, "Ag": 0.51, "Pb": 1.18, "Br": -0.65}, "mean_basin_volumes_Å3": {"Li": 4.0, "Ag": 25.4, "Pb": 24.8, "Br": 37.4}}, "structure": {"cell": {"a": 8.099, "b": 8.626, "c": 11.692}, "sites": [["Li", "4c", 0.25, 0.25, 0.25], ["Ag", "4e", 0, 0.25, 0.6621], ["Pb", "4a", 0, 0, 0], ["Br", "8h", 0, 0.0338, 0.2553], ["Br", "8i", 0.2407, 0.25, 0.4923]], "relaxed_in": "r²SCAN+rVV10", "starting_structure": "a calculated one from the Alexandria database"}, "ground_state": {"method": "r²SCAN+rVV10", "program": "our DFT code", "energy_above_hull_meV_per_atom": 46, "magnetic_order": "none"}, "run_times": {"this_property": ["Our DFT code, r²SCAN+rVV10 single point with Bader charges (14 atoms, 5×5×5 k-mesh): 9 s on 16 vCPUs (AMD EPYC)."]}}